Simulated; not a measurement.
{"material": "amorphous SiO₂/largely crystalline HfO₂ with an oxide layer of 50% B and 50% Mo", "family": "dipole layers between amorphous silica and largely crystalline hafnia", "design": {"dopant": "Mo", "codopant": "B", "share": 50}, "added_cations_1e14_per_cm2": {"B": 3.63, "Mo": 3.63}, "method": "Learned potentials made this structure. NEP89 quenched the two films, and PET-MAD relaxed them, and then, with every mass set to 25 u, melted the middle of the stack at 5000 K, held it at 3200 K for 4.5 ps, cooled it to 1400 K in 9 ps and then to 100 K, and relaxed it. r²SCAN at 500 eV (PAW, Γ point, dipole correction) then relaxed it for up to 12 steps, towards 0.12 eV/Å. Atoms tagged 0 stayed where the potentials put them, and those tagged 2 moved as one body. The undoped stacks' and crystalline oxides' values were calculated beforehand in the DFT code, with the same PAW files. A threshold shift is the vacuum step of a blank, which is the same stack with a layer of HfO₂, less this stack's.", "check_against_measurements": "This method missed its check: for six elements, differences between mean shifts were 0.32 V off, where 0.25 was allowed and predicting no change gives 0.44. That supports a large change's direction, and not its size. The other quantities are unchecked. No measured shift was compared for B. No measured shift was compared for Mo.", "limits": "There is no silicon channel, gate metal or fixed charge, and the layer was put at the interface by hand. The potentials have no explicit long-range electrostatics. PET-MAD's energies favour large dipoles more than r²SCAN's do, so it probably exaggerates differences between layers. The slab's free faces can set its gap. The melt's height is fixed by an assumed volume for each oxide, which the added thickness mostly repeats.", "note": "This is one small glass. Its step scatters from glass to glass by 0.6 to 1.2 V, depending on the layer, so only the mean of many is a prediction. A state's shares are as the DFT code divides it among the atoms, and another division would give other shares.", "zero_of_the_shifts": "The blank only adds HfO₂ to HfO₂, which should shift nothing, yet its vacuum step lies 0.26 ± 0.05 V from that of the stack with no layer, for an unknown cause. So the zero of these shifts is unsure by about that much, and those from the blank were mostly more negative than the measured ones. This layer's mean shift is negative from the blank and positive from the stack with no layer, so the calculation doesn't show which way it moves a threshold.", "threshold_shift_of_all_cells_V": {"mean": -0.224, "standard_error": 0.072, "cells": 122, "mean_from_the_stack_with_no_layer": 0.048}, "left_out_of_the_mean_because": "the gap was under 0.2 eV", "r2SCAN": {"vacuum_step_hafnia_less_silica_eV": -2.499, "slab_gap_eV": 0.038, "highest_filled_state_shares": {"O": 0.94, "Si": 0.06, "Hf": 0.0, "B": 0.0, "Mo": 0.0}, "lowest_empty_state_shares": {"O": 0.39, "Si": 0.01, "Hf": 0.02, "B": 0.01, "Mo": 0.58}, "threshold_shift_V": 0.94, "largest_force_left_eV_per_angstrom": 0.7, "dopants": {"B": {"effective_coordination_number": 2.94, "oxygen_bond_angstrom": 1.366, "share_of_its_oxygens_on_Si": 0.27, "share_of_its_oxygens_on_Hf": 0.45}, "Mo": {"effective_coordination_number": 3.92, "oxygen_bond_angstrom": 1.78, "share_of_its_oxygens_on_Si": 0.12, "share_of_its_oxygens_on_Hf": 0.5}}, "Si_O_Si_bridges": 44, "oxygens_on_one_Si": 8, "O_O_bonds": 0}, "structure_from_the_learned_potentials": {"cell_angstrom": [10.5, 10.5, 30.0], "elements": "O O Si O O O O Si Si O O Si O O O Si O O Si Si Si O O Si O O O Si O O Si Si O O O O O Si Si O O O Si Si O O Si O O Si O O O O O O O O O Si O Si Si O O O O Si Si O O Si O Hf O Hf O Hf Hf O O Hf Hf O O O O Hf O O O O O O O Hf O Hf O Hf O Hf O O Hf O O Hf O O O Hf O Hf O O O O O Hf O O O Hf O O O O Hf Hf O Hf Hf Hf O O O Hf O O O O O Hf B O O O O O O Mo O O O B O Mo O O Mo O O O B O O B Mo O", "tags": "01110100010100111001001000001100110001001010111011101010000110101111011111221112112122221122211211111212211122222222111112111212122112122221122211111111111111111111111111", "positions_angstrom": [[2.293, 9.936, 7.312], [5.846, 0.218, 10.836], [6.806, 7.921, 14.259], [3.137, 5.502, 10.964], [10.026, 10.475, 7.518], [9.626, 7.399, 12.061], [7.614, 9.796, 6.209], [3.198, 8.731, 6.718], [0.568, 2.601, 8.786], [5.821, 9.17, 14.568], [9.346, 1.275, 5.421], [4.495, 5.887, 14.824], [1.461, 1.271, 8.793], [9.196, 4.045, 5.552], [1.916, 1.055, 11.399], [6.82, 5.433, 9.677], [5.293, 0.478, 13.116], [6.15, 9.936, 8.364], [1.002, 10.329, 8.212], [8.322, 2.736, 10.165], [3.392, 6.002, 7.594], [3.493, 7.612, 7.871], [7.133, 7.868, 12.668], [0.441, 7.893, 5.918], [5.853, 1.203, 6.403], [0.282, 7.858, 7.56], [1.754, 5.787, 7.661], [6.083, 5.442, 6.86], [7.758, 6.451, 10.476], [3.8, 0.422, 9.261], [0.398, 6.431, 8.37], [9.341, 2.633, 6.342], [7.617, 4.025, 9.5], [3.902, 2.976, 10.698], [2.081, 8.043, 5.646], [0.166, 2.857, 7.244], [4.703, 9.292, 6.236], [4.108, 4.503, 10.14], [6.062, 10.117, 6.748], [10.09, 9.16, 5.337], [10.028, 5.31, 15.374], [6.029, 2.026, 8.864], [2.544, 5.123, 12.413], [9.2, 10.286, 6.112], [0.87, 9.551, 9.616], [1.626, 3.413, 9.758], [1.028, 10.2, 11.093], [9.614, 5.577, 7.774], [10.009, 0.22, 11.497], [2.331, 2.615, 11.024], [9.824, 2.876, 9.715], [6.267, 6.156, 8.303], [3.714, 5.262, 13.539], [4.55, 5.86, 6.393], [3.037, 4.638, 18.053], [10.116, 6.56, 5.406], [7.469, 5.895, 6.087], [5.995, 3.833, 6.864], [8.076, 2.392, 7.321], [5.346, 0.545, 9.308], [5.968, 6.549, 14.556], [9.087, 5.544, 6.198], [8.49, 0.003, 10.972], [3.85, 4.76, 8.564], [1.35, 8.764, 11.847], [1.361, 6.228, 12.56], [5.57, 5.012, 10.583], [0.655, 7.284, 11.537], [6.465, 2.39, 7.346], [8.113, 1.129, 9.897], [0.542, 6.706, 9.973], [8.162, 7.65, 11.446], [0.006, 5.668, 18.456], [8.125, 0.349, 20.489], [4.558, 0.554, 22.654], [8.05, 1.816, 24.233], [4.659, 10.371, 19.648], [0.901, 5.777, 20.358], [9.499, 6.351, 16.979], [6.296, 2.967, 24.662], [6.299, 4.436, 21.066], [4.617, 1.502, 20.601], [9.796, 4.402, 23.13], [0.776, 3.397, 15.932], [4.557, 5.804, 22.648], [9.803, 0.525, 24.607], [1.047, 0.559, 22.649], [4.552, 7.063, 24.23], [9.966, 7.162, 20.869], [8.012, 3.166, 18.345], [9.806, 8.217, 24.66], [8.053, 8.532, 22.846], [4.555, 8.531, 22.841], [6.04, 7.287, 21.164], [3.505, 6.99, 15.44], [4.551, 1.816, 24.233], [4.156, 7.326, 19.377], [4.734, 5.879, 20.499], [2.729, 2.061, 20.744], [9.624, 9.55, 15.643], [1.05, 2.202, 18.522], [1.048, 1.817, 24.232], [3.042, 9.25, 17.332], [1.047, 3.283, 22.84], [1.049, 7.067, 24.226], [2.533, 9.88, 21.081], [3.598, 9.977, 14.388], [8.053, 3.533, 20.382], [6.307, 0.526, 24.604], [4.55, 3.278, 22.838], [2.8, 5.774, 24.592], [9.803, 9.654, 23.133], [8.046, 5.809, 22.649], [2.799, 4.397, 23.128], [8.047, 3.282, 22.842], [1.042, 5.807, 22.646], [2.81, 5.11, 20.894], [5.675, 5.156, 18.438], [9.763, 4.444, 21.005], [10.342, 8.626, 19.437], [7.591, 5.835, 17.093], [2.8, 8.214, 24.658], [4.8, 2.763, 18.943], [2.63, 8.732, 15.554], [9.972, 9.966, 21.042], [6.301, 5.774, 24.606], [9.39, 1.826, 20.295], [6.3, 8.216, 24.663], [3.16, 8.993, 19.285], [6.306, 9.649, 23.136], [8.058, 0.559, 22.651], [1.141, 0.909, 20.555], [7.911, 7.064, 20.85], [6.299, 4.401, 23.132], [1.101, 10.123, 19.013], [9.798, 2.968, 24.66], [2.8, 0.525, 24.6], [8.052, 7.064, 24.234], [2.799, 2.966, 24.658], [6.011, 2.154, 16.633], [8.16, 8.805, 19.86], [1.052, 8.534, 22.836], [9.797, 5.775, 24.602], [2.803, 9.65, 23.133], [4.892, 10.044, 14.032], [1.552, 7.558, 19.59], [0.692, 8.547, 15.147], [7.586, 0.372, 12.355], [9.867, 3.299, 14.063], [8.19, 8.209, 15.106], [6.726, 1.832, 20.807], [7.461, 1.693, 17.442], [7.372, 2.263, 14.383], [9.489, 0.491, 14.11], [7.15, 0.446, 18.638], [6.995, 5.534, 18.258], [3.282, 2.298, 16.723], [4.4, 3.814, 17.532], [7.799, 5.642, 19.409], [4.747, 4.63, 15.868], [8.715, 1.978, 13.446], [8.196, 8.999, 10.534], [0.967, 0.509, 16.196], [8.292, 2.843, 11.812], [6.179, 0.371, 12.106], [2.005, 3.57, 12.353], [9.707, 8.358, 17.449], [10.367, 4.054, 15.097], [1.517, 2.021, 16.872], [8.725, 0.839, 16.514]]}, "structure_after_r2SCAN": {"cell_angstrom": [10.5, 10.5, 30.0], "elements": "O O Si O O O O Si Si O O Si O O O Si O O Si Si Si O O Si O O O Si O O Si Si O O O O O Si Si O O O Si Si O O Si O O Si O O O O O O O O O Si O Si Si O O O O Si Si O O Si O Hf O Hf O Hf Hf O O Hf Hf O O O O Hf O O O O O O O Hf O Hf O Hf O Hf O O Hf O O Hf O O O Hf O Hf O O O O O Hf O O O Hf O O O O Hf Hf O Hf Hf Hf O O O Hf O O O O O Hf B O O O O O O Mo O O O B O Mo O O Mo O O O B O O B Mo O", "tags": "01110100010100111001001000001100110001001010111011101010000110101111011111221112112122221122211211111212211122222222111112111212122112122221122211111111111111111111111111", "positions_angstrom": [[2.293, 9.936, 7.312], [5.743, 0.235, 10.837], [6.481, 7.969, 14.301], [3.123, 5.477, 11.01], [10.026, 10.475, 7.518], [9.526, 7.417, 12.061], [7.614, 9.796, 6.209], [3.198, 8.731, 6.718], [0.568, 2.601, 8.786], [5.542, 9.26, 14.449], [9.346, 1.275, 5.421], [4.098, 6.049, 14.928], [1.461, 1.271, 8.793], [9.196, 4.045, 5.552], [1.803, 1.055, 11.404], [6.783, 5.439, 9.683], [5.009, 0.58, 13.056], [6.15, 9.936, 8.364], [1.002, 10.329, 8.212], [8.295, 2.768, 10.136], [3.392, 6.002, 7.594], [3.493, 7.612, 7.871], [7.023, 7.759, 12.797], [0.441, 7.893, 5.918], [5.853, 1.203, 6.403], [0.282, 7.858, 7.56], [1.754, 5.787, 7.661], [6.083, 5.442, 6.86], [7.635, 6.493, 10.528], [3.78, 0.431, 9.163], [0.398, 6.431, 8.37], [9.341, 2.633, 6.342], [7.64, 4.076, 9.459], [3.844, 2.952, 10.722], [2.081, 8.043, 5.646], [0.166, 2.857, 7.244], [4.703, 9.292, 6.236], [4.066, 4.473, 10.148], [6.062, 10.117, 6.748], [10.09, 9.16, 5.337], [9.097, 5.741, 15.672], [6.029, 2.026, 8.864], [2.423, 5.112, 12.418], [9.2, 10.286, 6.112], [0.783, 9.584, 9.631], [1.6, 3.429, 9.762], [0.907, 10.197, 11.124], [9.614, 5.577, 7.774], [9.896, 0.148, 11.62], [2.267, 2.6, 11.035], [9.812, 2.834, 9.725], [6.267, 6.156, 8.303], [3.48, 5.299, 13.637], [4.55, 5.86, 6.393], [2.079, 5.141, 18.122], [10.116, 6.56, 5.406], [7.469, 5.895, 6.087], [5.995, 3.833, 6.864], [8.076, 2.392, 7.321], [5.309, 0.544, 9.282], [5.606, 6.645, 14.682], [9.087, 5.544, 6.198], [8.359, 0.063, 11.128], [3.85, 4.76, 8.564], [1.263, 8.753, 11.858], [1.228, 6.202, 12.525], [5.546, 4.944, 10.571], [0.55, 7.289, 11.528], [6.465, 2.39, 7.346], [8.064, 1.159, 10.001], [0.489, 6.711, 9.971], [8.03, 7.661, 11.535], [-1.18, 6.704, 18.748], [7.271, 0.51, 20.58], [3.65, 0.728, 22.81], [7.142, 1.989, 24.388], [3.721, 10.699, 19.776], [-0.008, 6.072, 20.66], [8.403, 7.029, 17.023], [5.388, 3.14, 24.817], [5.337, 4.549, 21.225], [3.728, 1.813, 20.746], [8.888, 4.575, 23.286], [-0.53, 3.72, 16.499], [3.649, 5.977, 22.804], [8.895, 0.699, 24.763], [0.139, 0.733, 22.805], [3.644, 7.237, 24.386], [9.11, 7.438, 21.254], [6.975, 3.349, 18.429], [8.898, 8.39, 24.816], [7.145, 8.705, 23.002], [3.647, 8.704, 22.997], [5.217, 7.458, 21.385], [3.085, 7.214, 15.388], [3.643, 1.99, 24.389], [3.33, 7.616, 19.621], [3.847, 6.115, 20.694], [1.839, 2.252, 21.046], [9.166, 9.959, 15.71], [0.326, 2.414, 18.879], [0.14, 1.99, 24.387], [2.325, 9.382, 17.414], [0.139, 3.457, 22.996], [0.141, 7.24, 24.382], [1.667, 10.063, 21.256], [3.369, 10.192, 14.535], [7.119, 3.706, 20.472], [5.399, 0.699, 24.76], [3.642, 3.451, 22.994], [1.892, 5.948, 24.748], [8.895, 9.827, 23.289], [7.138, 5.983, 22.805], [1.891, 4.57, 23.283], [7.14, 3.456, 22.998], [0.134, 5.98, 22.802], [1.907, 5.328, 21.059], [4.706, 5.492, 18.679], [8.843, 4.657, 21.127], [9.517, 8.716, 19.543], [6.544, 6.45, 17.404], [1.892, 8.387, 24.814], [3.78, 3.074, 19.039], [2.228, 8.971, 15.567], [9.103, 10.141, 21.156], [5.393, 5.948, 24.762], [8.479, 2.015, 20.38], [5.392, 8.389, 24.819], [2.305, 9.243, 19.42], [5.398, 9.823, 23.291], [7.15, 0.732, 22.807], [0.295, 1.04, 20.726], [7.088, 7.242, 21.017], [5.391, 4.574, 23.288], [0.292, 10.256, 19.167], [8.89, 3.141, 24.816], [1.892, 0.698, 24.756], [7.144, 7.237, 24.39], [1.891, 3.139, 24.814], [5.17, 2.027, 16.62], [7.343, 8.913, 19.935], [0.144, 8.707, 22.992], [8.889, 5.949, 24.758], [1.895, 9.823, 23.289], [4.617, 10.189, 14.017], [0.784, 7.783, 19.954], [0.268, 9.046, 15.178], [7.38, 0.54, 12.445], [9.167, 3.796, 14.28], [7.772, 8.318, 15.288], [5.855, 1.982, 20.895], [6.611, 1.81, 17.491], [6.752, 2.51, 14.239], [9.141, 0.958, 14.212], [6.385, 0.554, 18.711], [6.018, 5.889, 18.509], [2.28, 2.852, 16.77], [3.433, 4.252, 17.708], [6.848, 5.761, 19.629], [4.188, 4.87, 16.108], [8.248, 2.352, 13.527], [7.981, 9.065, 10.732], [0.183, 0.885, 16.494], [8.187, 2.994, 11.793], [5.981, 0.464, 12.113], [1.913, 3.556, 12.353], [8.969, 8.964, 17.494], [9.394, 4.466, 15.45], [0.585, 2.434, 17.168], [7.937, 1.115, 16.516]]}, "run_times": ["melt and quench of 2 cells with the learned potential PET-MAD, 64 runs (170 atoms): 2,168 to 5,358 s each on 4 vCPUs (AMD EPYC, Intel Xeon).", "r²SCAN relaxation, 128 runs (170 atoms): 112 to 1,341 s each on 16 vCPUs (AMD EPYC, Intel Xeon).", "HSE06 single point, 4 runs (170 atoms): 652 to 922 s each on 16 vCPUs (AMD EPYC, Intel Xeon)."]}